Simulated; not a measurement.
{"formula": "CaTiIr2", "space_group": "P4/mmm", "property": "orbital make-up of the electronic states", "method": {"name": "r²SCAN, with Löwdin's projections of the states", "program": "our DFT code", "known_error": "In our tests on 61 crystals, our DFT code and VASP agreed within 0.05 eV on a centre and 1 point on a share nine times in ten, but another choice of orbitals often changes a share by 10 to 60% of itself, and typically moves a centre by 0.1 eV, or by 0.3 for an early metal's d and 0.7 for a metal's p."}, "notes": ["Our DFT code projects the states on free atoms' orbitals, made orthogonal by Löwdin's method, and our own script averages over energy, so counts and shares are approximate.", "A shell's centre is the mean energy of the middle 80% of its filled states, over all its element's atoms, and its marks are the means around their 10% and 90% points. Its count includes its share of the bonds, so a formally empty shell has one too.", "Energies are from the Fermi level, and states are counted down to −12 eV, or −17 for Ti 3d. A shell may have gaps between its marks, so its centre is a mean and needn't be a level. Weight in a distant band can pull a mark far out, and the centre too.", "Densities of states are of both spins, and are converged to about 5%, except beside narrow peaks and in dips. Those at the Fermi level are averaged over about 0.1 eV, so beside a steep edge they take in its tail.", "The rest of the states lies in shells that aren't named, such as most elements' outer s, or in no orbital, as between the atoms. Most metals' empty p shells aren't projected on, so their neighbours' counts and shares take in part of that weight.", "The empty d shell of Ca is projected on for the shares, and not for the counts.", "The d shell of Ca is wide enough to take in part of the neighbours' states, so its weight at the Fermi level can be too high.", "These states are calculated without spin–orbit coupling, which would split Ir 5d."], "structure": {"cell": {"a": 3.079, "c": 7.202}, "sites": [["Ca", "1a", 0, 0, 0], ["Ti", "1b", 0, 0, 0.5], ["Ir", "2h", 0.5, 0.5, 0.2944]], "relaxed_in": "r²SCAN", "starting_structure": "a calculated one from the Alexandria database"}, "values": {"filled_shells": {"Ti 3d": {"electrons_per_atom": 2.8, "centre_eV": -3.09, "lower_mark_eV": -4.9, "upper_mark_eV": -0.8}, "Ir 5d": {"electrons_per_atom": 8.2, "centre_eV": -2.75, "lower_mark_eV": -4.5, "upper_mark_eV": -1.2}}, "states_at_the_fermi_level_per_eV_per_atom": 0.35, "mean_states_per_eV_per_atom_in_ranges_from_the_fermi_level": {"−1.5 to 0 eV": 0.71, "−0.3 to 0 eV": 0.37, "0 to 0.3 eV": 0.36, "0 to 1.5 eV": 0.66}, "shares_at_the_fermi_level_percent": {"Ir 5d": 36, "Ti 3d": 22, "Ca 3d": 13, "the rest": 29}, "states_at_the_fermi_level_per_eV_per_atom_of_its_element": {"Ca 3d": 0.18, "Ti 3d": 0.31, "Ir 5d": 0.25}}, "ground_state": {"method": "r²SCAN", "program": "our DFT code", "energy_above_hull_meV_per_atom": 33, "magnetic_order": "none"}, "notes_on_the_results": {"notes": ["Within 1.5 eV of the Fermi level the density of states, per eV and atom and averaged over about 0.1 eV, is highest (1.22) at the lower end of that range. Within 1.5 eV of the Fermi level it is lowest (0.35) at the Fermi level."]}, "run_times": {"this_property": ["Our DFT code, r²SCAN single point with density of states, 2 runs (4 atoms, 720 k-points, 3,969-point k-mesh for the density of states): 16 to 20 s each on 4 vCPUs (AMD EPYC).", "Of these, the runs added for the analysis of the shells (methods run: r²SCAN) used 64 vCPU-seconds.", "Of these, the runs added for the analysis of the Fermi level (methods run: r²SCAN) used 80 vCPU-seconds.", "A calculation may also rest on runs that weren't added for it."]}}